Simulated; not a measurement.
{"formula": "Th3Al2C2", "space_group": "I4/mmm", "property": "relaxed structure and formation energy", "method": {"name": "r²SCAN", "program": "our DFT code", "known_error": "On alloys and other crystals with few anions or none in our tests, it missed measured formation enthalpies by 0.05 eV per atom and volumes by 1.5% on average. Its competing phases and elements may have used any of our builds. Put on one zero, their energies agreed within 0.13 meV per atom in nine of ten, but about one magnetic run in fifty ended in another state."}, "notes": ["A learned potential took the relaxation's first steps, and DFT finished it. No distortion of lower symmetry was looked for, except any that an order of spins or orbitals brings, so the crystal may be unstable against one.", "The values with spin–orbit coupling rest on a further run, with no atom moved. All the others leave it out. In our tests on ThN and ThTe, the coupling raised the formation energy by 0.01 eV per atom in our DFT code, but by 0.06 and 0.03 in VASP.", "The hull is built from a list of measured and predicted phases of these elements, in the same method. Most of those were relaxed by a learned potential and then loosely by DFT, which in a few left the potential's cell as it was.", "In our tests the cohesive energies of Th to Cm missed by up to 1 eV per atom.", "The states at the Fermi level are averaged over about 0.1 eV.", "A label such as Th1 counts that element's sites, in the structure's order.", "The formation energy is relative to fcc Th, fcc Al and graphite.", "Our list of phases has no other structure of this formula, so none was compared.", "Thorium has no stable isotope, so this crystal is radioactive."], "structure": {"cell": {"a": 3.768, "c": 20.786}, "sites": [["Th", "2a", 0, 0, 0], ["Th", "4e", 0, 0, 0.187], ["Al", "4e", 0, 0, 0.4047], ["C", "4e", 0, 0, 0.3059]], "relaxed_in": "r²SCAN", "before_relaxation": {"source": "a calculated one, made by putting other elements into a structure from the Materials Project or the Crystallography Open Database and relaxing it with the learned potential PET-OMat", "space_group": "I4/mmm", "cell": {"a": 3.751, "c": 20.839}, "sites": [["Th", "2a", 0, 0, 0], ["Th", "4e", 0, 0, 0.1868], ["Al", "4e", 0, 0, 0.405], ["C", "4e", 0, 0, 0.3059]]}}, "values": {"formation_energy_eV_per_atom": -0.454, "energy_above_hull_meV_per_atom": 5, "cohesive_energy_eV_per_atom": 6.2, "band_gap_eV": 0.0, "states_at_fermi_level_per_eV_per_atom": 0.3, "unenhanced_sommerfeld_coefficient_mJ_per_K2_per_mol_of_atoms": 0.71, "density_g_per_cm3": 8.71, "volume_Å3_per_atom": 21.08, "magnetic_order": "none", "formation_energy_with_spin_orbit_eV_per_atom": -0.462, "band_gap_with_spin_orbit_eV": 0.0, "states_at_fermi_level_with_spin_orbit_per_eV_per_atom": 0.34, "dimensions_of_bonding": 3, "is_polar": false, "nearest_neighbours_Å": {"Al–C": 2.05, "Th–C": 2.47, "Th–Al": 3.28}, "neighbours": {"Th1": "8 Al at 3.32 Å and 6 Th (4 at 3.77 and 2 at 3.89 Å)", "Th2": "5 C (1 at 2.47 and 4 at 2.67 Å), 4 Al at 3.28 Å and 9 Th (4 at 3.74, 4 at 3.77 and 1 at 3.89 Å)", "Al": "1 C at 2.05 Å and 8 Th (4 at 3.28 and 4 at 3.32 Å)", "C": "1 Al at 2.05 Å and 5 Th (1 at 2.47 and 4 at 2.67 Å) [CAlTh₅ octahedron, uneven bonds, angles 87 to 93°]"}, "shortest_distances_of_other_pairs_Å": {"Al–Al": 3.77}, "lowest_mixture_of_other_formulas": [{"formula": "Th2AlC2", "space_group": "I4/mmm", "share_of_atoms": 0.357, "formation_energy_eV_per_atom": -0.471, "structure_is_from": "Alexandria"}, {"formula": "ThAl2", "space_group": "P6/mmm", "share_of_atoms": 0.321, "formation_energy_eV_per_atom": -0.5, "structure_is_from": "the Materials Project"}, {"formula": "Th5C4", "space_group": "C2/m", "share_of_atoms": 0.321, "formation_energy_eV_per_atom": -0.403, "structure_is_from": "our own calculations"}], "energy_above_that_mixture_meV_per_atom": 5}, "notes_on_the_results": {"notes": ["Through its 5 C, Th2 shares edges with 8 Th, and corners with 4 Th (Th–C–Th 174°). That count leaves out Al.", "No lower state came from starting with parallel or opposed spins."]}, "run_times": {"relaxation_and_ground_state": ["Our DFT code, r²SCAN single point, 10 runs: from 7 s (7 atoms, 256 k-points, light settings) to 31 s (14 atoms, 128 k-points, spin-polarised, light settings) on 4 vCPUs, summing to 2.5 min.", "Our DFT code, r²SCAN relaxation (7 atoms, 256 k-points, 5 steps): 12 s on 4 vCPUs (Intel Xeon 6975P-C).", "Our DFT code, r²SCAN single point with band energies (7 atoms, 288 k-points, bands at 157 k-points): 21 s on 4 vCPUs (Intel Xeon).", "Our DFT code, r²SCAN single point with density of states (7 atoms, 144 k-points, 1,152-point k-mesh for the density of states): 9 s on 4 vCPUs (AMD EPYC 9R45).", "Our DFT code, r²SCAN+SOC single point with density of states (7 atoms, 144 k-points, 1,152-point k-mesh for the density of states): 40 s on 4 vCPUs (Intel Xeon Platinum 8488C).", "Together these used 16 vCPU-minutes."]}}